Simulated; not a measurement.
{"formula": "Pd8BiSe2", "space_group": "P-1", "property": "Bader charges", "method": {"name": "r²SCAN, with Bader's analysis of the density", "program": "our DFT code", "known_error": "In our tests on over 100 crystals, our DFT code's and VASP's mean charges of an element differed by 0.01 e in the median, and by about 0.3 e at most, in perchlorates, where our DFT code's match a calculation with all the electrons."}, "notes": ["A Bader charge is not an oxidation state: in a salt it's usually smaller, and in an alloy it also counts how the atoms share the space.", "Our own script averages the atoms' charges, and gives any maximum of the density on a bond between two like atoms of a non-metal or metalloid to those atoms.", "Electrons between the atoms, as in an electride, count as an atom's unless the density has a maximum there.", "The values leave out spin–orbit coupling."], "values": {"mean_charges_e": {"Pd": -0.06, "Bi": 0.66, "Se": -0.11}, "mean_basin_volumes_Å3": {"Pd": 16.6, "Bi": 20.5, "Se": 16.5}}, "structure": {"cell": {"a": 4.589, "b": 6.68, "c": 7.128, "alpha": 116.18, "beta": 103.29, "gamma": 95.17}, "sites": [["Pd", "2i", 0.0779, 0.5265, 0.2059], ["Pd", "2i", 0.209, 0.9923, 0.3881], ["Pd", "2i", 0.2871, 0.7761, 0.6769], ["Pd", "2i", 0.4541, 0.2556, 0.9311], ["Bi", "1a", 0, 0, 0], ["Se", "2i", 0.3625, 0.3996, 0.6572]], "relaxed_in": "r²SCAN", "starting_structure": "a calculated one from the Alexandria database"}, "ground_state": {"method": "r²SCAN", "program": "our DFT code", "energy_above_hull_meV_per_atom": 56, "magnetic_order": "none"}, "run_times": {"this_property": ["Our DFT code, r²SCAN single point with Bader charges (11 atoms, 539 k-points): 34 s on 16 vCPUs (AMD EPYC)."]}}